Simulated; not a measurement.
{"formula": "TlCdFe2I8", "space_group": "P1", "property": "Bader charges", "method": {"name": "r²SCAN+U+rVV10 (U = 2.5 eV on Fe), with Bader's analysis of the density", "program": "our DFT code", "known_error": "In our tests on over 100 crystals, our DFT code's and VASP's mean charges of an element differed by 0.01 e in the median, and by about 0.3 e at most, in perchlorates, where our DFT code's match a calculation with all the electrons."}, "notes": ["Sites are numbered by element in the order of the structure's list, and are given only where an element's atoms differ by 0.05 e or more.", "A Bader charge is not an oxidation state: in a salt it's usually smaller, and in an alloy it also counts how the atoms share the space.", "Our own script averages the atoms' charges, and gives any maximum of the density on a bond between two like atoms of a non-metal or metalloid to those atoms.", "The values leave out spin–orbit coupling.", "The remaining notes are on the crystal's structure and ground state.", "In our tests on five chlorides and bromides, the gap in r²SCAN with a U was up to 1.5 eV too narrow.", "With spin–orbit coupling a gap in r²SCAN+U+rVV10 is usually too narrow, so it needn't be nearer the real one than the gap without.", "r²SCAN+U+rVV10 can choose the wrong magnetic order, or give one to a crystal that really has none.", "With a U, an order of the d orbitals can distort a crystal far more than it really does."], "caution": "The crystal's structure or ground state is in some doubt; see the notes after the results.", "structure": {"cell": {"a": 7.124, "b": 7.134, "c": 9.966, "alpha": 85.39, "beta": 85.77, "gamma": 71.17}, "sites": [["Tl", "1a", 0, 0, 0], ["Cd", "1a", 0.018, 0.9818, 0.4721], ["Fe", "1a", 0.3742, 0.3419, 0.2634], ["Fe", "1a", 0.6207, 0.5899, 0.7122], ["I", "1a", 0.2354, 0.7105, 0.7127], ["I", "1a", 0.2557, 0.2297, 0.5048], ["I", "1a", 0.2744, 0.7435, 0.2636], ["I", "1a", 0.3143, 0.2601, 0.0242], ["I", "1a", 0.7176, 0.67, 0.9335], ["I", "1a", 0.7336, 0.2072, 0.7058], ["I", "1a", 0.7509, 0.7287, 0.4922], ["I", "1a", 0.7742, 0.2572, 0.2701]], "relaxed_in": "r²SCAN+U+rVV10 (U = 2.5 eV on Fe)", "starting_structure": "a calculated one from the Alexandria database"}, "values": {"mean_charges_e": {"Tl": 0.64, "Cd": 0.89, "Fe": 1.09, "I": -0.46}, "charges_of_unlike_sites_e": {"Fe1": 1.03, "Fe2": 1.14, "I1": -0.44, "I2": -0.48, "I3": -0.5, "I4": -0.55, "I5": -0.41, "I6": -0.43, "I7": -0.4, "I8": -0.5}, "mean_basin_volumes_Å3": {"Tl": 35.0, "Cd": 19.0, "Fe": 15.3, "I": 47.9}}, "ground_state": {"method": "r²SCAN+U+rVV10", "program": "our DFT code", "energy_above_hull_meV_per_atom": 94, "magnetic_order": "antiferromagnetic"}, "notes_on_the_results": {"notes": ["The remaining notes are on the crystal's structure and ground state.", "The crystal's relaxation began in space group C2/m with 12 atoms in the primitive cell, and didn't keep that symmetry.", "The ground state's band edges weren't searched for again with spin–orbit coupling, so its gap with that may be too wide."]}, "run_times": {"this_property": ["Our DFT code, r²SCAN+U+rVV10 single point with Bader charges (24 atoms, 48 k-points, spin-polarised): 6.2 min on 16 vCPUs (Intel Xeon)."]}}